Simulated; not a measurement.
{"formula": "Li4RhIrGa2", "space_group": "P-4m2", "property": "plasma frequency and Fermi velocity", "method": {"name": "r²SCAN", "program": "The DFT code and BoltzTraP2 26.3.1", "known_error": "In our tests on 28 metals, its plasma frequencies missed the measured ones by 13% in the median and were mostly too high, most of all in the magnets Fe and FeSn, at 1.7 and 2.6 times the measured."}, "notes": ["BoltzTraP2 interpolated the bands from 189 irreducible k-points. The sums over the Fermi surface are at 300 K, without spin–orbit coupling. The plasma frequency is Drude's, unscreened. All electrons are taken to have one mean free path λ, which isn't calculated. Correlations that make electrons heavier are left out."], "values": {"plasma_frequency_eV": 5.91, "rms_fermi_velocity_1e5_m_per_s": 7.78, "resistivity_times_mean_free_path_1e-16_ohm_m2": 11.4, "lowest_plasma_frequency_eV": 5.71, "highest_plasma_frequency_eV": 6.0, "resistivity_times_mean_free_path_along_best_axis_1e-16_ohm_m2": 10.8, "resistivity_times_mean_free_path_along_worst_axis_1e-16_ohm_m2": 12.7}, "structure": {"cell": {"a": 4.199, "c": 5.943}, "sites": [["Li", "1a", 0, 0, 0], ["Li", "1c", 0.5, 0.5, 0.5], ["Li", "2g", 0, 0.5, 0.2483], ["Rh", "1b", 0.5, 0.5, 0], ["Ir", "1d", 0, 0, 0.5], ["Ga", "2g", 0, 0.5, 0.7474]], "relaxed_in": "r²SCAN", "starting_structure": "a calculated one from the Open Quantum Materials Database"}, "ground_state": {"method": "r²SCAN", "program": "dft", "energy_above_hull_meV_per_atom": 0, "magnetic_order": "none"}, "notes_on_the_results": {"notes": ["The plasma frequency is 6.00 eV in the ab plane and 5.71 along c, with a root mean square of 5.91. On their own k-mesh, these sums have 0.29 states per eV and atom at the Fermi level.", "The resistivity times λ is 10.8 × 10⁻¹⁶ Ω m² in the ab plane and 12.7 along c, with a harmonic mean of 11.4."]}, "run_times": {"this_property": ["r²SCAN single point with band energies, 2 runs (8 atoms, 400 k-points): 21 s (bands at 84 k-points) and 24 s (bands at 189 k-points) on 4 vCPUs (Intel Xeon).", "r²SCAN single point with band energies (8 atoms, 400 k-points, bands at 320 k-points): 16 s on 16 vCPUs (Intel Xeon).", "BoltzTraP2, band interpolation and Boltzmann transport, 2 runs (8 atoms, 6 bands): 12 s (84 irreducible k-points) and 13 s (189 irreducible k-points) on 4 vCPUs (AMD EPYC).", "Together these used 8.9 vCPU-minutes."]}}